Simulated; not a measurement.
{"title": "The residual resistivity of Ti (hcp) with N between the sites, 12.0 for each 100 of all its sites", "composition, at.%": {"Ti": 89.3, "N": 10.7}, "the perfect crystal": "Ti (hcp), P6_3/mmc (194)", "series": ["The residual resistivity of Ti (hcp) with N between the sites", "The residual resistivity of Ti (hcp) with defects, about 12 for each 100 of all the crystal's sites", "The residual resistivity of conductors with N between the sites, about 12 for each 100 of all the crystal's sites"], "method": "The Kubo–Greenwood formula, summed by our own script on the levels and velocities of plane-wave PAW DFT in VASP 6.6.1, in r²SCAN, PBEsol and LDA, all on structures that PBEsol relaxed at 520 eV on 2×2×2 k-points. Each method has one self-consistent run on each cell, on 8 other inequivalent k-points, at 400 eV, with a Gaussian smearing of 0.1 eV and the PBE PAW datasets N and Ti_pv. The runs have no spin, and no moments were tried. A periodic cell conducts perfectly by itself, so each one's conductivity, as a mean over directions, was summed with an added scattering rate η of 0.1 to 0.5 eV (a Lorentzian's half width), and fitted to 1/(ρ + aη) + cη. The result is the cells' mean ρ, and the extrapolation is our own. The atoms are at rest, so it leaves out phonons, as well as grain boundaries, surfaces, spin–orbit coupling and localisation beyond the cell.", "structures found by": "Three supercells of different shapes each had 192 Ti sites. In each, 23 N atoms were put at random, but at least 2.45 Å apart, on images of one place. That place is the lowest that the learned potential PET-MAD found for a lone one, by relaxing it from 4 holes and points between neighbours. Each cell was shaken and relaxed on PET-MAD, and PBEsol then relaxed its atoms and its cell. The disorder is frozen in, and wasn't annealed. We didn't calculate whether the crystal would hold so much, or would hold it in this form, so a real film may instead have other defects, clusters or a second phase.", "our tests": "We compared about 680 of our results with about 3 defects for each 100 sites, in PBEsol, with the dilute limit by another method and program, which they needn't match exactly. In hosts with ample carriers, about 530 defects with no spin gave a median of 0.99 times that limit, with four fifths between 0.78 and 1.22 times, and all between 0.3 and 2.5. Another 70 weak scatterers, whose limit is under 5 µΩ·cm, gave 0.8 to 2.3 times, and 34 that were run with spin 0.2 to 1.9. In semimetals and other hosts with few carriers, 46 gave 0.1 to 3.3 times. That leaves out the cases that we call unresolved and ten whose guests lay in another place, and no larger amount was compared. The functionals share these errors, so their spread is no bound on them.", "lab check": "This method narrowly passed its lab check on crystals. r²SCAN (or PBEsol, for three with moments) was off by a factor of 1.32 on average, where our limit for passing is 1.35, against the measured residual resistivities of 21 crystals with 2 to 26% of vacancies or solutes. It gave 0.6 to 1.3 times the measured value, but 3.5 times for one nitride whose perfect crystal is unstable. It put in the right order all ten pairs that differ only in amount, and whose measured values differ by over 20%. None had interstitials or exchanged atoms, and none was of NiAl, TiN, Ru, Mo, Rh or Ir.", "results": {"r²SCAN": {"the residual resistivity, in µΩ·cm": 113, "the same from each cell alone, µΩ·cm": [106, 113, 120], "the same from η of 0.2 to 0.6 eV, µΩ·cm": 131, "the same for the perfect crystal, which should give zero, µΩ·cm": 4.4, "states at the Fermi level, per eV and atom": 0.66, "the perfect crystal's states there": 0.77}, "PBEsol": {"the residual resistivity, in µΩ·cm": 113, "the same from each cell alone, µΩ·cm": [106, 115, 116], "the same from η of 0.2 to 0.6 eV, µΩ·cm": 129, "the same for the perfect crystal, which should give zero, µΩ·cm": 6.5, "states at the Fermi level, per eV and atom": 0.77, "the perfect crystal's states there": 0.94}, "LDA": {"the residual resistivity, in µΩ·cm": 111, "the same from each cell alone, µΩ·cm": [106, 113, 114], "the same from η of 0.2 to 0.6 eV, µΩ·cm": 127, "the same for the perfect crystal, which should give zero, µΩ·cm": 6.9, "states at the Fermi level, per eV and atom": 0.79, "the perfect crystal's states there": 0.99}}, "the methods' range, as % of their mean": 2, "the resistivity over the number of defects for each 100 of all the sites, µΩ·cm": {"r²SCAN": 9.4, "PBEsol": 9.4, "LDA": 9.3}, "each element's rough share of the states at the Fermi level within the atoms' spheres, in r²SCAN, %": {"Ti": 100, "N": 0}, "the relaxed cells, in PBEsol": {"density, g/cm³": 4.78, "the perfect crystal's density, g/cm³": 4.75, "swelling over the perfect crystal with as many sites, % by volume (unsure by 0.5 points or more)": 3.0, "a guest's mean number of host atoms within 1.25 times its distance from the second nearest": {"Ti": 6.0}, "the largest principal strain of any cell against the perfect crystal, at equal volumes, % (unsure by up to 2 points)": 0.4, "rms move of the atoms from their sites, Å": 0.04, "shortest and typical distance from an atom of the first element to the nearest of the second, Å": {"N–N": [2.93, 3.22], "N–Ti": [2.03, 2.04], "Ti–Ti": [2.78, 2.83]}}, "the first cell": {"vectors, Å": [[11.693, -0.003, 9.338], [-5.843, -10.107, 9.336], [5.846, -10.106, -9.334]], "atoms, Å": [["N", 10.26, -7.59, 7.0], ["N", 0.0, -10.12, 7.03], ["N", 2.9, -15.17, -2.33], ["N", 8.77, -5.06, 4.65], ["N", 7.27, -7.58, 7.01], ["N", 14.6, -10.08, -0.01], ["N", 5.85, -5.07, 11.68], ["N", 8.75, -10.13, 13.99], ["N", 10.25, -12.62, -0.01], ["N", 4.38, -12.6, -6.98], ["N", 5.85, -10.09, -2.34], ["N", 10.24, -12.66, 9.34], ["N", 8.79, -10.09, -4.68], ["N", 1.47, -12.62, 11.66], ["N", 2.94, -10.11, 4.68], ["N", 7.33, -12.65, 2.34], ["N", 4.38, -12.68, 4.69], ["N", 8.77, -10.14, 7.0], ["N", -1.46, -7.56, 4.66], ["N", 11.69, -5.05, 9.34], ["N", 4.37, -12.64, 0.01], ["N", 1.47, -7.58, 2.33], ["N", -4.36, -12.63, 7.0], ["Ti", 1.46, -16.03, 1.17], ["Ti", 2.92, -16.82, 3.48], ["Ti", -0.03, -13.51, 1.19], ["Ti", 1.44, -14.34, 3.48], ["Ti", 0.01, -13.52, 5.82], ["Ti", 1.46, -14.33, 8.19], ["Ti", -1.44, -10.93, 5.83], ["Ti", 0.0, -11.79, 8.21], ["Ti", -2.9, -8.45, 5.82], ["Ti", -1.45, -9.27, 8.21], ["Ti", 2.92, -18.53, 1.18], ["Ti", 4.38, -19.36, 3.47], ["Ti", 4.4, -16.04, 5.89], ["Ti", 5.86, -16.85, 8.18], ["Ti", 2.92, -13.49, 1.2], ["Ti", 4.37, -14.34, 3.48], ["Ti", 2.94, -13.51, 5.89], ["Ti", 4.4, -14.35, 8.17], ["Ti", 1.47, -10.97, 1.2], ["Ti", 2.96, -11.79, 3.52], ["Ti", 1.47, -10.91, 5.86], ["Ti", 2.96, -11.81, 8.19], ["Ti", 1.49, -10.97, 10.46], ["Ti", 2.9, -11.76, 12.84], ["Ti", 0.03, -8.44, 1.14], ["Ti", 1.52, -9.25, 3.5], ["Ti", -0.03, -8.43, 5.86], ["Ti", 1.45, -9.26, 8.2], ["Ti", 0.02, -8.42, 10.51], ["Ti", 1.46, -9.24, 12.86], ["Ti", -1.5, -5.92, 5.86], ["Ti", 0.03, -6.72, 8.21], ["Ti", 4.41, -16.05, 1.19], ["Ti", 5.85, -16.85, 3.51], ["Ti", 2.9, -13.48, -3.51], ["Ti", 4.34, -14.3, -1.17], ["Ti", 7.3, -16.02, 5.85], ["Ti", 8.76, -16.82, 8.14], ["Ti", 5.85, -13.45, 1.16], ["Ti", 7.32, -14.34, 3.51], ["Ti", 5.83, -13.5, 5.87], ["Ti", 7.29, -14.34, 8.16], ["Ti", 5.87, -13.5, 10.5], ["Ti", 7.3, -14.32, 12.83], ["Ti", 4.39, -10.92, -3.53], ["Ti", 5.81, -11.77, -1.17], ["Ti", 4.37, -10.96, 1.17], ["Ti", 5.85, -11.86, 3.5], ["Ti", 4.36, -10.98, 5.84], ["Ti", 5.83, -11.82, 8.2], ["Ti", 4.4, -10.95, 10.49], ["Ti", 5.8, -11.8, 12.82], ["Ti", 2.89, -8.41, -3.53], ["Ti", 4.41, -9.24, -1.16], ["Ti", 2.93, -8.39, 1.14], ["Ti", 4.38, -9.27, 3.46], ["Ti", 2.96, -8.42, 5.86], ["Ti", 4.37, -9.29, 8.2], ["Ti", 2.93, -8.43, 10.51], ["Ti", 4.38, -9.25, 12.84], ["Ti", 8.78, -18.53, 5.85], ["Ti", 10.21, -19.35, 8.16], ["Ti", 1.43, -5.91, 1.16], ["Ti", 2.91, -6.72, 3.51], ["Ti", 1.49, -5.89, 5.84], ["Ti", 2.92, -6.73, 8.19], ["Ti", 7.32, -16.05, 1.16], ["Ti", 8.74, -16.86, 3.54], ["Ti", -0.04, -3.37, 1.17], ["Ti", 1.51, -4.19, 3.52], ["Ti", 5.89, -13.49, -3.54], ["Ti", 7.32, -14.35, -1.19], ["Ti", 10.23, -16.04, 10.54], ["Ti", 0.01, -16.81, 3.51], ["Ti", 8.74, -13.53, 5.83], ["Ti", 10.23, -14.32, 8.15], ["Ti", 8.79, -13.51, 10.52], ["Ti", -1.46, -14.33, 3.49], ["Ti", 7.32, -10.95, 1.16], ["Ti", 8.77, -11.83, 3.53], ["Ti", 7.32, -10.96, 5.8], ["Ti", 8.8, -11.8, 8.18], ["Ti", 7.27, -10.98, 10.53], ["Ti", 8.74, -11.8, 12.8], ["Ti", 7.34, -10.98, 15.17], ["Ti", -2.94, -11.8, 8.21], ["Ti", 5.82, -8.42, -3.52], ["Ti", 7.29, -9.24, -1.15], ["Ti", 5.88, -8.4, 1.15], ["Ti", 7.31, -9.23, 3.53], ["Ti", 5.85, -8.4, 5.8], ["Ti", 7.33, -9.27, 8.2], ["Ti", 5.82, -8.44, 10.48], ["Ti", 7.29, -9.29, 12.79], ["Ti", 5.82, -8.42, 15.2], ["Ti", -4.41, -9.23, 8.2], ["Ti", 4.41, -5.9, -3.51], ["Ti", 5.86, -6.71, -1.15], ["Ti", 4.4, -5.88, 1.12], ["Ti", 5.8, -6.72, 3.47], ["Ti", 4.36, -5.87, 5.81], ["Ti", 5.83, -6.77, 8.21], ["Ti", 4.38, -5.91, 10.51], ["Ti", 5.83, -6.74, 12.87], ["Ti", 10.22, -16.04, 5.84], ["Ti", 11.66, -16.85, 8.21], ["Ti", -2.92, -13.5, 5.83], ["Ti", 4.4, -4.22, -1.15], ["Ti", 2.98, -3.37, 1.19], ["Ti", 4.38, -4.21, 3.53], ["Ti", 2.93, -3.39, 5.87], ["Ti", 4.39, -4.21, 8.16], ["Ti", 8.77, -13.43, 1.15], ["Ti", 10.25, -14.36, 3.55], ["Ti", 1.48, -0.83, 1.15], ["Ti", 2.93, -1.66, 3.49], ["Ti", 7.32, -10.89, -3.51], ["Ti", 8.79, -11.8, -1.18], ["Ti", 0.01, -18.52, 1.21], ["Ti", 7.33, -9.25, -5.85], ["Ti", 11.67, -13.45, 5.82], ["Ti", 1.46, -14.34, -1.16], ["Ti", 10.24, -10.95, 1.18], ["Ti", 11.72, -11.76, 3.51], ["Ti", 10.22, -10.96, 5.78], ["Ti", 11.7, -11.82, 8.17], ["Ti", 10.23, -10.99, 10.53], ["Ti", 0.01, -11.84, 3.47], ["Ti", 8.79, -8.42, -3.49], ["Ti", 10.25, -9.22, -1.19], ["Ti", 8.79, -8.43, 1.17], ["Ti", 10.23, -9.25, 3.5], ["Ti", 8.77, -8.43, 5.9], ["Ti", 10.21, -9.26, 8.19], ["Ti", 8.75, -8.43, 10.51], ["Ti", -1.51, -9.25, 3.51], ["Ti", 1.48, -16.0, 5.84], ["Ti", 8.77, -6.72, -1.16], ["Ti", 7.31, -5.92, 1.15], ["Ti", 8.77, -6.73, 3.45], ["Ti", 7.32, -5.91, 5.8], ["Ti", 8.76, -6.77, 8.17], ["Ti", 7.26, -5.88, 10.47], ["Ti", 8.78, -6.74, 12.82], ["Ti", 13.14, -15.99, 5.83], ["Ti", 2.92, -16.83, -1.13], ["Ti", 5.87, -3.38, 1.15], ["Ti", 7.35, -4.18, 3.49], ["Ti", 5.82, -3.37, 5.85], ["Ti", 7.32, -4.18, 8.16], ["Ti", 11.65, -13.49, 1.19], ["Ti", 13.13, -14.33, 3.55], ["Ti", -1.46, -10.95, 10.49], ["Ti", 5.86, -1.68, 3.49], ["Ti", 10.22, -10.91, -3.48], ["Ti", 11.68, -11.8, -1.22], ["Ti", 13.14, -10.92, 5.84], ["Ti", 2.93, -11.79, -1.17], ["Ti", 11.68, -8.42, 1.19], ["Ti", 13.16, -9.26, 3.49], ["Ti", 11.7, -8.42, 5.77], ["Ti", 1.5, -9.27, -1.14], ["Ti", 10.26, -5.92, 1.17], ["Ti", 11.74, -6.73, 3.48], ["Ti", 10.22, -5.91, 5.81], ["Ti", 11.68, -6.72, 8.16], ["Ti", 10.23, -5.88, 10.52], ["Ti", 0.01, -6.75, 3.5], ["Ti", 2.93, -13.47, 10.49], ["Ti", 10.22, -4.23, 3.46], ["Ti", 8.77, -3.38, 5.84], ["Ti", 10.25, -4.19, 8.16], ["Ti", 8.78, -3.34, 10.5], ["Ti", -1.45, -4.17, 3.52], ["Ti", 7.3, -0.84, 5.82], ["Ti", 8.77, -1.64, 8.13], ["Ti", 13.16, -10.91, 1.19], ["Ti", 14.62, -11.78, 3.54], ["Ti", 5.87, -18.51, 5.85], ["Ti", 13.16, -9.25, -1.2], ["Ti", 14.6, -8.42, 1.19], ["Ti", 4.38, -9.21, -5.82], ["Ti", 7.32, -16.01, 10.51], ["Ti", 14.63, -6.72, 3.5], ["Ti", 13.2, -5.9, 5.8], ["Ti", 2.97, -6.73, -1.19], ["Ti", 11.72, -3.37, 5.83], ["Ti", 1.44, -4.18, -1.15], ["Ti", 4.39, -10.93, 15.15], ["Ti", 11.72, -1.66, 8.17], ["Ti", 16.03, -10.95, 1.17], ["Ti", 5.83, -11.77, -5.82]]}, "run_times": ["relaxations with the learned potential PET-MAD, and not DFT, 5 runs (57 to 215 atoms): 23 to 35 s each on 4 vCPUs (AMD EPYC, Intel Xeon).", "PBEsol relaxation, in VASP, 8 runs (192 to 215 atoms): 884 to 9,916 s each on 32 vCPUs (AMD EPYC, Intel Xeon).", "r²SCAN single point with optical matrix elements, in VASP, 6 runs (192 to 215 atoms): 3,721 to 8,268 s each on 32 vCPUs (AMD EPYC, Intel Xeon).", "PBEsol single point with optical matrix elements, in VASP, 6 runs (192 to 215 atoms): 2,459 to 5,894 s each on 32 vCPUs (AMD EPYC, Intel Xeon).", "LDA single point with optical matrix elements, in VASP, 6 runs (192 to 215 atoms): 2,189 to 5,747 s each on 32 vCPUs (AMD EPYC)."]}